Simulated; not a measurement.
{"title": "First ligand exchange, on hydroxylated α-Al₂O₃(0001), with 15.3 bridging OH per nm²: PCl₃ binds at O–H and loses Cl as HCl", "sort": "first ligand exchange", "process": "Steps of this sort occur in a precursor's half-cycle of atomic layer deposition. These molecules and this surface are one of many combinations that were calculated for comparison, and need not be a working process.", "equation": "O–H* + PCl₃ → O–PCl₂* + HCl", "notation": "A star marks what is bound to the surface.", "surface": "hydroxylated α-Al₂O₃(0001), with 15.3 bridging OH per nm²", "molecules": ["PCl₃, phosphorus trichloride", "HCl, hydrogen chloride"], "series": [{"series": "on several surfaces: PCl₃ binds at X–H and loses Cl as HCl", "what_changes": "the surface", "here": "hydroxylated α-Al₂O₃(0001), with 15.3 bridging OH per nm²"}, {"series": "on hydroxylated α-Al₂O₃(0001), with 15.3 bridging OH per nm²: MCl₃ binds at O–H and loses Cl as HCl", "what_changes": "the central atom M", "here": "P"}, {"series": "on hydroxylated α-Al₂O₃(0001), with 15.3 bridging OH per nm²: PL₃ binds at O–H and loses L as HL", "what_changes": "the ligand L", "here": "Cl"}, {"series": "on hydroxylated α-Al₂O₃(0001), with 15.3 bridging OH per nm²: a precursor of P binds at O–H and loses Cl as HCl", "what_changes": "the rest of the precursor", "here": "PCl₃"}], "method": {"slab": "The slab was cut from the bulk crystal, with 4 Al–O₃–Al layers, of which the lowest is held. Each outer Al was replaced by three H. Its back is bare and relaxed. The cell has r²SCAN+rVV10's own lattice constants. For this record DFT relaxed all but the 35 held atoms of the slab's 154 (Al₄₉H₂₁O₈₄), in a periodic cell of 12.58 by 12.58 Å at 120° (1.37 nm²) that is 25 Å high. Any DFT that went into making the slab beforehand, as for its lattice constants, was done in our DFT code, another plane-wave PAW code.", "dft": "Plane-wave PAW DFT in VASP 6.6.1, with a cutoff of 500 eV, the Γ point alone, Gaussian smearing of 0.01 eV and a dipole correction. Each gas is one molecule in a box, at the same cutoff. The PAW datasets are VASP's Al, Cl_h, H_GW, O_GW_new and P_h, whose projectors are applied in real space on slabs. Structures were converged on r²SCAN+rVV10's own forces, to 0.03 eV/Å unless a doubt says otherwise, by our optimiser, in which a learned potential only chooses the next point. Each energy is then a single point from a fresh start, with its total moment held at a whole number. Where a closed shell on a slab had orbitals that polarise easily, or a narrow gap, a start with opposed moments was tried too, and a triplet if that won, if the gap was narrow or, in r²SCAN+rVV10, if one atom had filled and empty levels close together. A molecule with a small gap was tried at other total moments. Other methods began from r²SCAN+rVV10's moments, and on a slab kept an open shell's total. The lowest state is given, and that search can miss a lower one. The values in HSE06-D3(BJ), rev-vdW-DF2 and RPBE are such single points on r²SCAN+rVV10's structures, and not those methods' own minima or saddles. RPBE has no dispersion term, so can put a state that dispersion binds, as it does a large adsorbed molecule, far too high. Short launches in RPBE start each run, seed its spins, and print the charges of r²SCAN+rVV10's orbitals, which they then hold still. Their energies and forces, of which VASP can warn, aren't used.", "search": "Paths were searched with the potential PET-MAD (PET-MAD-S 1.6, learned from r²SCAN without spin), with D3(BJ) added. From 18 choices of reacting atoms it relaxed 210 poses with the bonds half made, tried to climb from 36 of them to saddles, and drove the bonds from 20 other starts, and found 22 paths, repeats included. The choices were of these sorts: at an OH bonded to two Al, with that group's own hydrogen; at an OH bonded to two Al, with the proton of a neighbour, an OH bonded to two Al. A second learned potential made 163 further searches for saddles and relaxed 200 poses of the adsorbed gas. 8 of the lowest paths were then tried in DFT. The record gives one that runs downhill from the gas if there is one, and otherwise the lowest, preferring those without side reactions. Each saddle has a negative curvature in DFT, and was followed down on both sides. A lower path, or another reaction altogether, may exist. Any barrier between the gas and the path's start wasn't searched for in DFT.", "zero_point_terms": "They are harmonic, from the vibrations of 12 atoms at and around the reacting bonds, with all the others held. Each is for r²SCAN+rVV10's own states, and needn't suit a method whose value is between others. DFT's are from central differences of 0.03 Å, which soften the turning of an X–H, so that a free H₂'s or HF's reads up to about 200i cm⁻¹. "}, "known_errors": ["This sort of step missed our check against measurements. Against 4 measured apparent activation energies, of silanes with silica's OH and of water with Al–CH₃, with zero-point terms added, r²SCAN+rVV10 was off by 0.27 eV on average (31% of their mean size), and too low in 2. On the same structures the error was 0.26 eV (30%) in HSE06-D3(BJ), 0.28 eV (33%) in rev-vdW-DF2, 0.48 eV (56%) in RPBE. Of 5 differences over 0.3 eV between those cases, r²SCAN+rVV10 had the right sign in 3, and was off by 0.45 eV (55%) on average. One reference was measured in supercritical CO₂, and one is our slope through two measured rates. No barrier of a metal precursor, or on a nitride, was checked. As a rough test of energies, one molecule's ligand exchanges in r²SCAN+rVV10 released this share of a whole cycle's measured heat, which includes the film's condensation: 72% for Al₂O₃. These checks, and any counts of repeated searches, are from calculations in our DFT code, another code. On our DFT code's structures for 81 cases, VASP's barriers and energies differed from that code's by a mean 0.016 eV in r²SCAN+rVV10 (1.4% of their mean size), by 0.009 eV or less in HSE06-D3(BJ) and RPBE (under 1%), and by 0.031 eV in rev-vdW-DF2 (3%). In the 38 quickest of 64 cases that were repeated whole, r²SCAN+rVV10's values differed by a median 0.013 eV (1%). But three of those searches ended with another path or site, and had values up to fourfold, or 1.5 eV, apart.", "In 97 random steps of this kind, searched with one potential, a second search with twice the tries found a path more than 0.1 eV lower, or one with no barrier, in 16, where barriers averaged 0.9 eV. Three slower ones hadn't ended, and neither search can find a mechanism that wasn't among its routes.", "In our DFT code, a finer k-mesh moved barriers and reaction energies by under 0.01 eV on average (under 1%), and by 0.17 eV at most.", "Energies are electronic ones, extrapolated to no smearing, with no zero-point, thermal or entropy terms and no spin–orbit coupling. They hold for this slab and coverage, and the slab's size wasn't varied for this case."], "reacting_bonds": {"site_and_mechanism": "at an OH bonded to two Al, with the proton of a neighbour, an OH bonded to two Al", "bonds_to_form": ["H144–Cl157", "P155–O128"], "bonds_to_break": ["O124–H144", "P155–Cl157"], "pairs_that_the_search_drew_together": ["H151–O124"], "bonds_free_to_break_or_stay": ["O128–H151"]}, "outcome": "Two saddles were found on the path.", "values": [{"quantity": "barrier", "definition": "The energy of saddle 1 less that of the adsorbed complex. It's the path's largest rise from a minimum to a later saddle. The path itself starts 0.05 eV above the latter, and no barrier between those two was calculated.", "eV": {"r²SCAN+rVV10": 0.72, "HSE06-D3(BJ)": 0.8, "rev-vdW-DF2": 0.56, "RPBE": 0.88}, "agreement": "The slab's 3 methods with dispersion span 0.24 eV, or 33% of r²SCAN+rVV10's value.", "zero_point_term_to_add_eV": {"r²SCAN+rVV10": -0.05}}, {"quantity": "saddle's energy from the gas", "definition": "The energy of saddle 1 less that of the reactants apart. It's negative where the saddle lies below the gas's level.", "eV": {"r²SCAN+rVV10": 0.13, "HSE06-D3(BJ)": 0.11, "rev-vdW-DF2": -0.01, "RPBE": 1.09}, "agreement": "The slab's 3 methods with dispersion lie on both sides of zero, and span 0.14 eV, or 108% of r²SCAN+rVV10's value. RPBE, without dispersion, has the same sign as r²SCAN+rVV10.", "zero_point_term_to_add_eV": {"r²SCAN+rVV10": -0.03}}, {"quantity": "reverse barrier", "definition": "The energy of saddle 1 less that of the path's end. It's the largest such rise on the way back from the path's end.", "eV": {"r²SCAN+rVV10": 1.26, "HSE06-D3(BJ)": 1.35, "rev-vdW-DF2": 1.02, "RPBE": 0.93}, "agreement": "The slab's 3 methods with dispersion span 0.33 eV, or 26% of r²SCAN+rVV10's value.", "zero_point_term_to_add_eV": {"r²SCAN+rVV10": 0.07}}, {"quantity": "largest rise", "definition": "Each method's own largest rise from one state to a later one, between the reactants and the products, among the states that it calculated. In r²SCAN+rVV10 it's from the adsorbed complex to saddle 1.", "eV": {"r²SCAN+rVV10": 0.72, "HSE06-D3(BJ)": 0.8, "rev-vdW-DF2": 0.6, "RPBE": 1.09}, "agreement": "The slab's 3 methods with dispersion span 0.20 eV, or 28% of r²SCAN+rVV10's value.", "zero_point_term_to_add_eV": {"r²SCAN+rVV10": -0.05}}, {"quantity": "adsorption energy", "definition": "The energy of the adsorbed complex less that of the reactants apart. It's negative where the gas binds, before it reacts. Places near the reacting sites were searched, and DFT also began from the lowest pose of a separate search over the whole face.", "eV": {"r²SCAN+rVV10": -0.59, "HSE06-D3(BJ)": -0.69, "rev-vdW-DF2": -0.57, "RPBE": 0.21}, "agreement": "The slab's 3 methods with dispersion agree on the sign, and span 0.12 eV, or 20% of r²SCAN+rVV10's value. RPBE, without dispersion, has the opposite sign to r²SCAN+rVV10.", "zero_point_term_to_add_eV": {"r²SCAN+rVV10": 0.02}}, {"quantity": "reaction energy", "definition": "The energy of the products apart less that of the reactants apart. It's negative where the step releases energy. The surface after was relaxed from this path's end, and may not be in its lowest form.", "eV": {"r²SCAN+rVV10": -0.48, "HSE06-D3(BJ)": -0.6, "rev-vdW-DF2": -0.43, "RPBE": 0.25}, "agreement": "The slab's 3 methods with dispersion agree on the sign, and span 0.17 eV, or 35% of r²SCAN+rVV10's value. RPBE, without dispersion, has the opposite sign to r²SCAN+rVV10.", "zero_point_term_to_add_eV": {"r²SCAN+rVV10": -0.13}}, {"quantity": "reaction energy to the lowest product found", "definition": "The same equation's energy, to the lowest product of a separate search over sites and conformers, which a learned potential proposed and DFT relaxed. No path to that product was calculated. This case's series take this value. Its route or site, before it relaxed: at an OH bonded to two Al, with that group's own hydrogen. In it O114 is bonded to P155, Al110 and Al100; P155 is bonded to O114, Cl158 and Cl157.", "eV": {"r²SCAN+rVV10": -0.61, "HSE06-D3(BJ)": -0.74, "rev-vdW-DF2": -0.55, "RPBE": 0.12}, "agreement": "The slab's 3 methods with dispersion agree on the sign, and span 0.19 eV, or 31% of r²SCAN+rVV10's value. RPBE, without dispersion, has the opposite sign to r²SCAN+rVV10."}, {"quantity": "reaction energy before anything leaves", "definition": "The energy of the path's end less that of the reactants apart.", "eV": {"r²SCAN+rVV10": -1.12, "HSE06-D3(BJ)": -1.23, "rev-vdW-DF2": -1.03, "RPBE": 0.16}, "agreement": "The slab's 3 methods with dispersion agree on the sign, and span 0.20 eV, or 18% of r²SCAN+rVV10's value. RPBE, without dispersion, has the opposite sign to r²SCAN+rVV10.", "zero_point_term_to_add_eV": {"r²SCAN+rVV10": -0.1}}, {"quantity": "desorption energy of what leaves", "definition": "The energy of the products apart less that of the path's end. It includes the surface's relaxation afterwards, and no barrier to it was searched for.", "eV": {"r²SCAN+rVV10": 0.64, "HSE06-D3(BJ)": 0.64, "rev-vdW-DF2": 0.6, "RPBE": 0.1}, "agreement": "The slab's 3 methods with dispersion agree on the sign, and span 0.04 eV, or 6% of r²SCAN+rVV10's value. RPBE, without dispersion, has the same sign as r²SCAN+rVV10.", "zero_point_term_to_add_eV": {"r²SCAN+rVV10": -0.03}}], "rate_constants": {"about": "log₁₀ of rates in s⁻¹ over one saddle at one site, by harmonic transition-state theory. Each takes its method's energies, and r²SCAN+rVV10's quantum vibrations of the atoms that the zero-point terms cover, with those under 50 cm⁻¹ raised to that. The spread is that of the methods with dispersion. It isn't the whole error, since tunnelling, other paths, anharmonic motion and the other atoms' entropy are left out. None is given where a barrier is too low for the theory, or from a molecule that the method binds by under 3kT. They haven't been checked against measurements, and aren't rates of growth or etching.", "tables": [{"of": "From the gas over saddle 1. It's for a free site and an ideal gas at 1 Torr, and holds while adsorbed molecules mostly desorb again. None is given where they would mostly fill the site.", "rates": [{"celsius": 100, "log10_per_second": {"r²SCAN+rVV10": -0.9, "HSE06-D3(BJ)": -0.7, "rev-vdW-DF2": 1.0, "RPBE": -13.9}, "spread_in_decades": 1.9}, {"celsius": 200, "log10_per_second": {"r²SCAN+rVV10": -0.4, "HSE06-D3(BJ)": -0.2, "rev-vdW-DF2": 1.1, "RPBE": -10.6}, "spread_in_decades": 1.5}, {"celsius": 300, "log10_per_second": {"r²SCAN+rVV10": -0.1, "HSE06-D3(BJ)": 0.1, "rev-vdW-DF2": 1.2, "RPBE": -8.5}, "spread_in_decades": 1.3}, {"celsius": 400, "log10_per_second": {"r²SCAN+rVV10": 0.2, "HSE06-D3(BJ)": 0.4, "rev-vdW-DF2": 1.3, "RPBE": -6.9}, "spread_in_decades": 1.1}]}, {"of": "From the adsorbed complex over saddle 1. The molecule can desorb instead, so this doesn't rank gases by how readily they react.", "rates": [{"celsius": 100, "log10_per_second": {"r²SCAN+rVV10": 3.4, "HSE06-D3(BJ)": 2.2, "rev-vdW-DF2": 5.6, "RPBE": null}, "spread_in_decades": 3.4}, {"celsius": 200, "log10_per_second": {"r²SCAN+rVV10": 5.4, "HSE06-D3(BJ)": 4.5, "rev-vdW-DF2": 7.1, "RPBE": null}, "spread_in_decades": 2.6}, {"celsius": 300, "log10_per_second": {"r²SCAN+rVV10": 6.7, "HSE06-D3(BJ)": 5.9, "rev-vdW-DF2": 8.1, "RPBE": null}, "spread_in_decades": 2.2}, {"celsius": 400, "log10_per_second": {"r²SCAN+rVV10": 7.6, "HSE06-D3(BJ)": 6.9, "rev-vdW-DF2": 8.8, "RPBE": null}, "spread_in_decades": 1.9}]}, {"of": "Backwards from the path's end over saddle 1. The molecule can desorb instead, so this doesn't rank gases by how readily they react.", "rates": [{"celsius": 100, "log10_per_second": {"r²SCAN+rVV10": -5.3, "HSE06-D3(BJ)": -6.6, "rev-vdW-DF2": -2.1, "RPBE": null}, "spread_in_decades": 4.5}, {"celsius": 200, "log10_per_second": {"r²SCAN+rVV10": -1.5, "HSE06-D3(BJ)": -2.5, "rev-vdW-DF2": 1.1, "RPBE": null}, "spread_in_decades": 3.6}, {"celsius": 300, "log10_per_second": {"r²SCAN+rVV10": 1.1, "HSE06-D3(BJ)": 0.2, "rev-vdW-DF2": 3.2, "RPBE": null}, "spread_in_decades": 3.0}, {"celsius": 400, "log10_per_second": {"r²SCAN+rVV10": 2.8, "HSE06-D3(BJ)": 2.1, "rev-vdW-DF2": 4.6, "RPBE": null}, "spread_in_decades": 2.5}]}]}, "notes": ["Where two minima follow each other on the path, the saddle between them wasn't located. They can differ in conformation or in bonding.", "HSE06-D3(BJ)'s exact exchange is on VASP's coarser grid (PRECFOCK = Fast). "], "states": {"about": "All of these are r²SCAN+rVV10's, unless a key names another method. An atom's number is its place in the cell, and a bonded neighbour is any atom within about 1.3 times the sum of the covalent radii, which at a saddle can be a mere contact. Energies count from the surface before the step, with any arriving gas far away. An imaginary wavenumber is from DFT's curvature along a direction that the optimiser's model gave, so its size is roughly a lower limit. Stiff vibrations are the harmonic ones above 1300 cm⁻¹, of the atoms around the reacting bonds alone. A slab's gap and edges are those of the whole thin slab at its k-points, surface states and underside included, so they aren't the material's own. Where a molecule has no bound empty level, its LUMO is a state of its box. The dipole is the whole cell's, and is positive where its positive end is on top. Bader's charges are from VASP's smooth valence density, in basins that critic2 found, and in tests lay up to 0.23 e from those of our DFT code (about 6% of Si's, and 10% of H's). ", "in_order": [{"state": "the surface before the step", "is": "a minimum", "lengths_Å": {"O124–H144": 0.96, "H151–O124": 2.08, "O128–H151": 0.97}, "stiff_vibrations_per_cm": [3583, 3870], "bonded_neighbours_Å": {"O124": "H144 0.96, Al110 1.82, Al103 1.93", "O128": "H151 0.97, Al109 1.82, Al100 1.92", "H144": "O124 0.96", "H151": "O128 0.97"}, "bader_charges_e": {"O124": -1.47, "O128": -1.53, "H144": 0.63, "H151": 0.68}, "gap_eV": {"r²SCAN+rVV10": 4.97, "HSE06-D3(BJ)": 5.65}, "band_edges_from_the_vacuum_eV": {"r²SCAN+rVV10": {"highest_filled": -5.57, "lowest_empty": -0.6}, "HSE06-D3(BJ)": {"highest_filled": -6.32, "lowest_empty": -0.67}}, "dipole_e_Å": 0.85}, {"state": "the arriving gas", "is": "a molecule of PCl₃", "lengths_Å": {"P155–Cl157": 2.05}, "bonded_neighbours_Å": {"P155": "Cl157 2.05, Cl156 2.05, Cl158 2.05", "Cl157": "P155 2.05"}, "bader_charges_e": {"P155": 1.62, "Cl157": -0.54}, "homo_lumo_gap_eV": {"r²SCAN+rVV10": 5.23, "HSE06-D3(BJ)": 6.04}}, {"state": "the adsorbed complex", "is": "a minimum off the path, the lowest that was found with the gas whole, which may lie at another site", "energy_eV": -0.59, "lengths_Å": {"P155–Cl157": 2.09, "Cl157–H145": 2.38, "P155–O132": 2.82}, "stiff_vibrations_per_cm": [3588, 3865], "bonded_neighbours_Å": {"O132": "H148 0.98, Al106 1.83, Al104 1.93", "H145": "O125 0.96", "P155": "Cl158 2.06, Cl156 2.08, Cl157 2.09", "Cl157": "P155 2.09"}, "bader_charges_e": {"O132": -1.5, "H145": 0.65, "P155": 1.59, "Cl157": -0.53, "sum over the atoms from the gas": -0.01}, "gap_eV": {"r²SCAN+rVV10": 3.81, "HSE06-D3(BJ)": 4.91}, "dipole_e_Å": 0.47}, {"state": "the path's start", "is": "a minimum", "energy_eV": -0.54, "lengths_Å": {"H144–Cl157": 4.3, "P155–O128": 2.86, "O124–H144": 0.96, "P155–Cl157": 2.08, "H151–O124": 2.05, "O128–H151": 0.98}}, {"state": "saddle 1", "is": "a saddle", "energy_eV": 0.13, "lengths_Å": {"H144–Cl157": 4.37, "P155–O128": 2.1, "O124–H144": 0.96, "P155–Cl157": 2.33, "H151–O124": 2.04, "O128–H151": 0.99}, "angles_deg": {"O124–H144–Cl157": 105, "P155–Cl157–H144": 62, "Cl157–P155–O128": 113, "H151–O128–P155": 110}, "stiff_vibrations_per_cm": [3313, 3858], "bonded_neighbours_Å": {"O124": "H144 0.96, Al110 1.82, Al103 1.92", "O128": "H151 0.99, Al109 1.89, Al100 2.08, P155 2.10", "H144": "O124 0.96", "H151": "O128 0.99", "P155": "Cl158 2.06, Cl156 2.28, Cl157 2.33, O128 2.10", "Cl157": "P155 2.33"}, "bader_charges_e": {"O124": -1.48, "O128": -1.41, "H144": 0.65, "H151": 0.7, "P155": 1.43, "Cl157": -0.53}, "gap_eV": {"r²SCAN+rVV10": 3.31, "HSE06-D3(BJ)": 4.09}, "dipole_e_Å": 0.02}, {"state": "intermediate 1", "is": "a minimum", "energy_eV": -0.96, "lengths_Å": {"H144–Cl157": 4.69, "P155–O128": 1.55, "O124–H144": 0.96, "P155–Cl157": 3.94, "H151–O124": 1.58, "O128–H151": 2.31}, "stiff_vibrations_per_cm": [1452, 2506, 3757], "bonded_neighbours_Å": {"O124": "H144 0.96, Al110 1.86, Al103 1.93", "O128": "P155 1.55, Al109 1.87, Al100 2.37", "H144": "O124 0.96", "H151": "O116 1.03", "P155": "O128 1.55, Cl158 2.15, Cl156 2.16", "Cl157": "none"}, "bader_charges_e": {"O124": -1.47, "O128": -1.55, "H144": 0.66, "H151": 0.7, "P155": 1.8, "Cl157": -0.77}, "gap_eV": {"r²SCAN+rVV10": 4.54, "HSE06-D3(BJ)": 5.47}, "dipole_e_Å": -0.42, "other_bonds_since_the_reactants": "O116–H151 formed, and Al100–O128 parted"}, {"state": "intermediate 2", "is": "a minimum", "energy_eV": -0.68, "lengths_Å": {"H144–Cl157": 2.05, "P155–O128": 1.55, "O124–H144": 0.99, "P155–Cl157": 2.74, "H151–O124": 1.56, "O128–H151": 2.44}, "other_bonds_since_the_reactants": "O116–H151 formed, and Al100–O128 parted"}, {"state": "saddle 2", "is": "a saddle", "energy_eV": -0.63, "lengths_Å": {"H144–Cl157": 1.85, "P155–O128": 1.55, "O124–H144": 1.02, "P155–Cl157": 3.0, "H151–O124": 1.45, "O128–H151": 2.47}, "angles_deg": {"O124–H144–Cl157": 161, "P155–Cl157–H144": 81, "Cl157–P155–O128": 106, "H151–O128–P155": 103}, "stiff_vibrations_per_cm": [1531, 1837, 2764], "bonded_neighbours_Å": {"O124": "H144 1.02, Al110 1.85, Al103 1.91", "O128": "P155 1.55, Al109 1.89", "H144": "O124 1.02", "H151": "O116 1.08", "P155": "O128 1.55, Cl158 2.17, Cl156 2.24", "Cl157": "none"}, "bader_charges_e": {"O124": -1.5, "O128": -1.54, "H144": 0.65, "H151": 0.68, "P155": 1.72, "Cl157": -0.73}, "gap_eV": {"r²SCAN+rVV10": 3.7, "HSE06-D3(BJ)": 4.53}, "dipole_e_Å": -0.62, "other_bonds_since_the_reactants": "O116–H151 formed, and Al100–O128 parted"}, {"state": "the path's end", "is": "a minimum", "energy_eV": -1.12, "lengths_Å": {"H144–Cl157": 1.46, "P155–O128": 1.55, "O124–H144": 1.33, "P155–Cl157": 3.7, "H151–O124": 0.98, "O128–H151": 2.37}, "stiff_vibrations_per_cm": [1306, 3390], "bonded_neighbours_Å": {"O124": "H151 0.98, Al110 1.86, Al103 1.98", "O128": "P155 1.55, Al109 1.89, Al100 2.34", "H144": "Cl157 1.46", "H151": "O124 0.98", "P155": "O128 1.55, Cl158 2.13, Cl156 2.17", "Cl157": "H144 1.46"}, "bader_charges_e": {"O124": -1.45, "O128": -1.54, "H144": 0.5, "H151": 0.68, "P155": 1.79, "Cl157": -0.61}, "gap_eV": {"r²SCAN+rVV10": 4.68, "HSE06-D3(BJ)": 5.64}, "dipole_e_Å": -0.19, "other_bonds_since_the_reactants": "Al100–O128 parted"}, {"state": "the surface after the step", "is": "a minimum", "lengths_Å": {"P155–O128": 1.54, "H151–O124": 0.97, "O128–H151": 2.37}, "stiff_vibrations_per_cm": [3629], "bonded_neighbours_Å": {"O124": "H151 0.97, Al110 1.81, Al103 1.90", "O128": "P155 1.54, Al109 1.90, Al100 2.38", "H151": "O124 0.97", "P155": "O128 1.54, Cl158 2.15, Cl156 2.17"}, "bader_charges_e": {"O124": -1.51, "O128": -1.54, "H151": 0.67, "P155": 1.78}, "gap_eV": {"r²SCAN+rVV10": 4.52, "HSE06-D3(BJ)": 5.63}, "band_edges_from_the_vacuum_eV": {"r²SCAN+rVV10": {"highest_filled": -6.35, "lowest_empty": -1.84}, "HSE06-D3(BJ)": {"highest_filled": -7.12, "lowest_empty": -1.48}}, "dipole_e_Å": 0.25, "other_bonds_since_the_reactants": "Al100–O128 parted"}, {"state": "the leaving gas", "is": "a molecule of HCl", "lengths_Å": {"H144–Cl157": 1.28}, "stiff_vibrations_per_cm": [2972], "bonded_neighbours_Å": {"H144": "Cl157 1.28", "Cl157": "H144 1.28"}, "bader_charges_e": {"H144": 0.29, "Cl157": -0.29}, "homo_lumo_gap_eV": {"r²SCAN+rVV10": 7.79, "HSE06-D3(BJ)": 8.31}}]}, "structures": {"about": "Positions in Å of the reacting groups and the atoms that hold them, with the vacuum along +z. The slab is periodic in its plane, so two bonded atoms may be printed a cell apart. The minima and saddles are r²SCAN+rVV10's.", "the path's start": "Al100 1.79 5.19 11.39; Al103 5.39 8.29 11.38; Al109 3.58 3.13 11.72; Al110 2.67 7.80 11.72; O116 6.03 5.11 12.58; O124 4.21 7.32 12.56; O128 3.18 4.66 12.64; H144 4.38 7.54 13.47; H151 3.93 5.29 12.63; P155 3.22 3.92 15.41; Cl156 3.28 3.11 17.32; Cl157 1.56 5.14 15.65; Cl158 4.71 5.33 15.60", "saddle 1": "Al100 1.75 5.21 11.37; Al103 5.40 8.30 11.39; Al109 3.60 3.09 11.69; Al110 2.68 7.80 11.72; O116 6.03 5.11 12.58; O124 4.23 7.32 12.55; O128 3.27 4.66 12.69; H144 4.38 7.50 13.48; H151 4.03 5.29 12.65; P155 2.84 4.16 14.69; Cl156 3.89 2.39 15.67; Cl157 1.15 5.47 15.59; Cl158 4.29 5.47 15.33", "saddle 2": "Al100 1.71 5.22 11.33; Al103 5.42 8.31 11.38; Al109 3.58 3.08 11.76; Al110 2.73 7.76 11.70; O116 5.90 5.30 12.61; O124 4.31 7.22 12.50; O128 3.26 4.40 13.07; H144 4.22 7.42 13.50; H151 5.08 6.00 12.56; P155 3.07 4.56 14.61; Cl156 2.40 2.57 15.39; Cl157 3.54 7.45 15.22; Cl158 5.09 4.25 15.35", "the path's end": "Al100 1.71 5.20 11.33; Al103 5.43 8.33 11.37; Al109 3.60 3.08 11.73; Al110 2.71 7.78 11.71; O116 6.00 5.17 12.56; O124 4.27 7.32 12.62; O128 3.25 4.49 12.94; H144 4.43 7.72 13.88; H151 4.61 6.40 12.59; P155 3.16 4.90 14.43; Cl156 1.79 3.48 15.32; Cl157 4.64 8.20 15.24; Cl158 4.89 4.07 15.35"}, "run_times": ["search for the step's paths with the learned potential PET-MAD and D3(BJ) (158 atoms): 7,689 s on 16 vCPUs (Intel Xeon).", "first guesses at the step's saddles with the learned potential PET-MAD and D3(BJ) (158 atoms): 643 s on 16 vCPUs (AMD EPYC).", "searches for saddles and their ends with a learned potential, and not DFT, 3 runs (158 atoms): 39 to 392 s each on one shared H100.", "turning groups about their bonds, with no energies: 3 s on 4 vCPUs (AMD EPYC).", "relaxations with a learned potential, and not DFT, 2 runs (156 to 158 atoms): 26 to 47 s each on one shared H100.", "checks of the proposed structures with the learned potential PET-MAD and D3(BJ), 2 runs (158 atoms): 52 to 355 s each on 8 vCPUs (AMD EPYC).", "r²SCAN+rVV10 relaxation in VASP, with the learned potential PET-MAD choosing the steps, 11 runs (154 to 158 atoms): 371 to 1,742 s each on 32 vCPUs (AMD EPYC, Intel Xeon).", "r²SCAN+rVV10 single point in VASP, after a rough start in RPBE, 17 runs (154 to 158 atoms): 261 to 513 s each on 32 vCPUs (AMD EPYC, Intel Xeon).", "r²SCAN+rVV10 relaxation of a molecule in VASP, with the learned potential PET-MAD choosing the steps, 2 runs (2 to 4 atoms): 49 to 149 s each on 8 vCPUs (AMD EPYC, Intel Xeon).", "r²SCAN+rVV10 single point of a molecule in VASP, after a rough start in RPBE, 2 runs (2 to 4 atoms): 75 to 201 s each on 8 vCPUs (AMD EPYC, Intel Xeon).", "r²SCAN+rVV10 search for saddles and their ends in VASP, with the learned potential PET-MAD choosing the steps (158 atoms): 26,518 s on 32 vCPUs (AMD EPYC).", "search for the lowest product with the learned potential PET-MAD and D3(BJ) (158 atoms): 625 s on 16 vCPUs (AMD EPYC).", "relaxations with the learned potential PET-MAD and D3(BJ) (156 atoms): 102 s on 16 vCPUs (Intel Xeon).", "rev-vdW-DF2 single point in VASP, after a rough start in RPBE, 8 runs (154 to 158 atoms): 251 to 347 s each on 16 vCPUs (AMD EPYC, Intel Xeon).", "RPBE single point in VASP, after a rough start in RPBE, 8 runs (154 to 158 atoms): 199 to 281 s each on 16 vCPUs (AMD EPYC, Intel Xeon).", "HSE06-D3(BJ) single point in VASP, after a rough start in RPBE, 8 runs (154 to 158 atoms): 496 to 1,090 s each on 32 vCPUs (AMD EPYC, Intel Xeon).", "rev-vdW-DF2 single point of a molecule in VASP, after a rough start in RPBE, 2 runs (2 to 4 atoms): 28 to 43 s each on 8 vCPUs (Intel Xeon).", "RPBE single point of a molecule in VASP, after a rough start in RPBE, 2 runs (2 to 4 atoms): 21 to 23 s each on 8 vCPUs (AMD EPYC, Intel Xeon).", "HSE06-D3(BJ) single point of a molecule in VASP, after a rough start in RPBE, 2 runs (2 to 4 atoms): 28 to 31 s each on 8 vCPUs (AMD EPYC, Intel Xeon).", "r²SCAN+rVV10 force constants by finite differences in VASP, 7 runs (154 to 158 atoms): 7,026 to 10,958 s each on 32 vCPUs (AMD EPYC, Intel Xeon).", "r²SCAN+rVV10 force constants by finite differences in VASP, 2 runs (2 to 4 atoms): 292 to 674 s each on 8 vCPUs (AMD EPYC, Intel Xeon)."]}